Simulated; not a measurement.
{"material": "amorphous Si₅₀Al₂₉B₂₁ oxide", "nominal_atomic_percent": {"Al": 10.55, "B": 7.64, "O": 63.64, "Si": 18.18}, "how_its_cells_were_made": "The learned potential PET-MAD-S 1.6 cooled 6 melts of about 99 atoms (starting temperature 4200 to 4500 K) at 110 to 120 K/ps, with its pressure corrected to DFT's, to 45% of their starting temperature, and then to 300 K in a few ps. VASP, in r²SCAN+rVV10 without spin, then relaxed each glass's atoms and volume at 0 K. Springs kept the hot anions from pairing. So fast a quench leaves more disorder than a real glass has, and the composition may really crystallise or unmix.", "cell": "Number 2 of 6. One cell's values scatter about the glass's.", "atoms_in_the_cell": {"Al": 11, "B": 7, "O": 63, "Si": 18}, "structure": {"method": "A learned potential's quench, last relaxed in r²SCAN+rVV10 by our DFT code.", "cubic_cell_side_angstrom": 11.071, "positions_angstrom": {"Al": [[3.3, 0.2, 3.44], [10.44, 2.42, 9.28], [1.75, 7.12, 10.41], [0.93, 0.64, 2.19], [6.06, 4.92, 10.33], [4.51, 6.29, 6.6], [2.63, 6.91, 4.54], [5.87, 8.8, 7.61], [7.57, 3.67, 8.16], [3.42, 8.21, 2.07], [5.64, 9.62, 2.31]], "B": [[3.01, 8.7, 7.06], [5.5, 1.03, 1.37], [10.17, 1.9, 0.88], [0.73, 9.58, 6.57], [7.96, 6.53, 8.91], [1.4, 9.41, 4.12], [2.84, 1.1, 6.1]], "O": [[9.84, 4.86, 4.06], [1.8, 9.2, 7.34], [1.21, 10.7, 0.82], [8.42, 9.92, 10.82], [3.96, 3.88, 3.15], [8.51, 2.59, 4.82], [5.81, 7.17, 7.14], [5.93, 5.71, 2.99], [8.16, 7.4, 9.94], [10.09, 7.44, 3.55], [10.35, 6.55, 5.98], [2.82, 0.63, 7.4], [2.12, 2.24, 5.86], [6.97, 0.62, 4.9], [9.08, 3.32, 8.84], [8.54, 4.68, 6.36], [2.75, 10.43, 9.8], [3.87, 9.94, 2.41], [4.8, 0.79, 8.98], [10.88, 2.49, 10.97], [7.2, 5.37, 8.98], [6.23, 10.99, 1.45], [10.8, 3.23, 5.83], [8.78, 9.51, 8.31], [1.45, 10.63, 3.52], [0.59, 2.24, 8.09], [5.33, 7.98, 1.64], [10.9, 10.38, 7.14], [3.23, 7.65, 6.2], [5.89, 9.45, 3.99], [6.94, 2.55, 6.94], [2.34, 1.63, 2.76], [6.19, 3.26, 9.44], [7.24, 0.87, 9.64], [4.07, 9.4, 7.72], [2.2, 6.54, 8.83], [4.42, 5.08, 10.82], [8.41, 9.43, 4.35], [7.7, 7.6, 2.47], [6.79, 5.83, 0.57], [4.09, 5.74, 4.97], [2.22, 8.42, 3.63], [6.72, 9.73, 6.48], [2.94, 3.22, 0.84], [9.76, 0.61, 9.26], [8.53, 6.89, 7.75], [3.44, 6.56, 2.82], [5.43, 1.84, 0.28], [2.45, 3.97, 9.5], [1.54, 4.54, 7.12], [4.04, 5.06, 7.68], [0.76, 8.58, 10.16], [0.68, 9.2, 5.26], [2.69, 8.37, 0.47], [4.65, 1.47, 2.41], [8.81, 0.73, 6.76], [10.64, 1.63, 2.12], [7.95, 6.96, 5.06], [3.51, 0.42, 5.14], [6.36, 9.11, 9.24], [1.9, 5.71, 0.35], [8.89, 1.39, 0.59], [1.22, 5.98, 4.35]], "Si": [[7.0, 10.07, 4.96], [2.91, 4.54, 10.94], [3.47, 2.67, 2.22], [2.55, 5.05, 8.28], [9.45, 3.81, 5.23], [8.55, 0.42, 10.45], [1.77, 9.63, 10.85], [1.01, 3.04, 6.78], [5.87, 1.69, 9.79], [9.53, 10.83, 7.8], [7.74, 1.63, 5.9], [10.73, 6.21, 4.42], [8.54, 7.89, 3.84], [4.43, 5.39, 3.41], [6.47, 6.74, 1.83], [8.78, 6.31, 6.29], [3.59, 10.9, 8.53], [7.92, 8.97, 9.6]]}}, "density": {"method": "The volume that VASP's r²SCAN+rVV10 gave after the learned potential's quench.", "known_error": "It was 4% from the measured density (root mean square) in 45 oxide glasses and dense films.", "g_per_cm3": 2.31}, "thermal_conductivity": {"method": "Calculated by the harmonic theory of Allen and Feldman, in r²SCAN+rVV10 without spin, by our plane-wave PAW DFT code. That relaxed the cell's atoms again at its volume, to 0.003 eV/Å, and found its force constants by perturbation theory, at 500 eV and Γ. They were interpolated to 4×4×4 wavevectors, with the long-ranged forces of the Born charges. A mode's diffusivity sums its couplings to the others by the heat flux, and we gave that sum's delta function a Gaussian's standard deviation of 1.6 meV, which is four spacings of the lower half of the modes. The modes have Bose–Einstein statistics, and the structure is frozen at every temperature. Anharmonicity, the long free paths of sound waves, any electrons' heat and a film's interfaces are left out.", "known_error": "It usually reads low, and it failed its check on films. For about 55 bulk oxide glasses at room temperature, it gave a median 0.8 of the measured value, and 0.65 to 1.1 for eight in ten. About a quarter of those were measured as diffusivities, which we multiplied by our own heat capacities. For 19 oxide and nitride films the median was 0.8 too, but that range was 0.5 to 1.6, and it predicted the changes between one laboratory's films no better than assuming none. In–Zn and In–Ga–Zn oxides read 0.45 to 0.75, and no oxide of Hf or Zr could be checked. Other temperatures are nearly unchecked, and the cold values can be much lower still, as Si₃N₄'s was at 100 K.", "at_300_k_w_per_m_k": 0.747, "along_x_y_and_z_at_300_k_w_per_m_k": [0.608, 0.939, 0.694], "by_temperature_w_per_m_k": {"100 K": 0.355, "150 K": 0.502, "200 K": 0.608, "250 K": 0.687, "300 K": 0.747, "400 K": 0.83, "500 K": 0.882, "600 K": 0.916}}, "dielectric_response": {"method": "Perturbation theory in r²SCAN+rVV10 by our DFT code, on a shifted 2×2×2 mesh, with the ions' part from the harmonic modes at Γ. One soft mode can dominate that part in a cell.", "known_error": "These weren't themselves checked against measurements. In 356 oxide cells both constants were a median 2% above those of a method in VASP, whose static constant erred by about 25% against measured oxides. That one was 1.6 to 1.8 times too high for five of nine films with much La or Zr, and only 0.4 to 0.6 of the four highest measured constants, those of Nb₂O₅, SrTa₂O₆, LaLuO₃ and a bismuth borate.", "electronic_dielectric_constant": 2.26, "static_dielectric_constant": 4.49, "mean_born_charges_e": {"Al": 2.64, "B": 2.2, "O": -1.6, "Si": 3.14}}, "run_times": ["r²SCAN+rVV10 relaxation, perturbation theory with a field and Allen–Feldman sums in our DFT code (99 atoms): 365 s on 16 vCPUs (AMD EPYC)."]}